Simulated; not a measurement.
{"formula": "Ca2GaGeAs", "space_group": "P2_1/m", "property": "electric field gradients and quadrupole couplings", "method": {"name": "r²SCAN+rVV10", "program": "dft", "known_error": "In our tests on 74 crystals, 83 quadrupole couplings of various elements lay typically 10% from the measured ones, and within 25% four times in five, though small ones can be far off."}, "notes": ["The gradients are for atoms at rest. Vzz is the tensor's principal value of largest size. A coupling is the size of eQVzz/h, for the isotope's tabulated quadrupole moment Q (Stone, IAEA, INDC(NDS)-0833, 2021). A site's number counts its element's sites in the structure's order."], "caution": "Some of these results are doubtful; see the notes after them.", "structure": {"cell": {"a": 7.307, "b": 4.13, "c": 8.843, "beta": 106.91}, "sites": [["Ca", "2e", 0.1707, 0.25, 0.4033], ["Ca", "2e", 0.2334, 0.25, 0.9675], ["Ga", "2e", 0.4922, 0.25, 0.7258], ["Ge", "2e", 0.7024, 0.25, 0.304], ["As", "2e", 0.8294, 0.25, 0.8223]], "relaxed_in": "r²SCAN+rVV10", "starting_structure": "a calculated one from the Alexandria database"}, "values": {"sites": {"Ca1": {"Vzz_1e21_V_per_m2": 2.85, "asymmetry": 0.1, "isotope": "43Ca", "quadrupole_coupling_size_MHz": 2.81, "highest_NQR_line_MHz": 0.602}, "Ca2": {"Vzz_1e21_V_per_m2": 1.98, "asymmetry": 0.21, "isotope": "43Ca", "quadrupole_coupling_size_MHz": 1.96, "highest_NQR_line_MHz": 0.417}, "Ga": {"Vzz_1e21_V_per_m2": 13.4, "asymmetry": 0.09, "isotope": "69Ga", "quadrupole_coupling_size_MHz": 55.4, "highest_NQR_line_MHz": 27.7}, "Ge": {"Vzz_1e21_V_per_m2": -2.82, "asymmetry": 0.24, "isotope": "73Ge", "quadrupole_coupling_size_MHz": 13.4, "highest_NQR_line_MHz": 2.21}, "As": {"Vzz_1e21_V_per_m2": 13.1, "asymmetry": 0.85, "Vzz_axis": "towards a neighbouring Ga", "isotope": "75As", "quadrupole_coupling_size_MHz": 98.5, "highest_NQR_line_MHz": 54.9}}}, "ground_state": {"method": "r²SCAN+rVV10", "program": "dft", "energy_above_hull_meV_per_atom": 110, "magnetic_order": "none"}, "notes_on_the_results": {"notes": ["By Löwdin's projections, As's p orbital along the axis of Vzz holds 1.21 electrons, and the two across it 1.44 each on average. These counts move charge from anions to cations, so they compare only between sites with like neighbours, and to about 0.03 electron. In our tests such counts followed large changes of a gradient, but not always those of about 10%.", "At Ca1, Ca2, Ga and Ge, a coarser mesh of k-points may change the gradient by up to a quarter, or by 0.04 × 10²¹ V/m² where it is small.", "Where the asymmetry is near 1, Vzz's sign and axis say little.", "The remaining notes are on the crystal's structure and ground state.", "The ground state's bands, in r²SCAN+rVV10, touch or overlap only slightly, and that functional can close a real gap."]}, "run_times": {"this_property": ["r²SCAN+rVV10 single point with electric field gradients, 2 runs (10 atoms): 25 s (756 k-points) and 48 s (1,600 k-points) on 16 vCPUs (AMD EPYC).", "r²SCAN+rVV10 single point (10 atoms, 320 k-points): 17 s on 16 vCPUs (AMD EPYC).", "Together these used 24 vCPU-minutes."]}}